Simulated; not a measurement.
{"formula": "CaFeAl4", "space_group": "Pmma", "property": "relaxed structure and formation energy", "method": {"name": "r²SCAN", "program": "dft", "known_error": "On magnetic metals in our tests, it missed measured formation enthalpies by 0.08 eV per atom and volumes by 2% on average. Its competing phases and elements may have used any of our builds. Put on one zero, their energies agreed within 0.13 meV per atom in nine of ten, but about one magnetic run in fifty ended in another state."}, "notes": ["A learned potential took the relaxation's first steps, and DFT finished it. No distortion of lower symmetry was looked for, except any that an order of spins or orbitals brings, so the crystal may be unstable against one.", "The hull is built from a list of measured and predicted phases of these elements, in the same method. Most of those were relaxed by a learned potential and then loosely by DFT, which in a few left the potential's cell as it was.", "In our tests the cohesive energies of 22 transition metals missed by 0.4 eV per atom on average, and a compound carries its elements' errors in proportion.", "The states at the Fermi level are averaged over about 0.1 eV.", "A label such as Al1 counts that element's sites, in the structure's order.", "The formation energy is relative to fcc Ca, ferromagnetic bcc Fe and fcc Al.", "Our list of phases has no other structure of this formula, so none was compared.", "r²SCAN puts the magnetic metals Cr, Fe and Co too low in energy beside many of their compounds, so one that has been made can seem unstable, most of all where that element is among its competing phases. In our tests, the formation energies of CoSb, Co₂P, Zr₂Co, HfCo₂, FeGe, FeSi and Cr₃Si lay about 0.1 to 0.2 eV per atom above measured ones, but those of Pt's alloys with Cr or Fe (CrPt₃, FePt, FePt₃ and Fe₃Pt) lay about as far below.", "r²SCAN can give a metal moments that are too large, or that the real one lacks, and can choose the wrong order."], "values": {"formation_energy_eV_per_atom": -0.261, "energy_above_hull_meV_per_atom": 49, "cohesive_energy_eV_per_atom": 3.78, "band_gap_eV": 0.0, "states_at_fermi_level_per_eV_per_atom": 0.29, "unenhanced_sommerfeld_coefficient_mJ_per_K2_per_mol_of_atoms": 0.69, "density_g_per_cm3": 3.17, "volume_Å3_per_atom": 17.78, "magnetic_order": "antiferromagnetic", "kind_of_order_is_decided_in_this_method": true, "net_moment_μB_per_formula_unit": 0.0, "dimensions_of_bonding": 3, "is_polar": false, "nearest_neighbours_Å": {"Fe–Al": 2.35, "Ca–Fe": 3.0}, "neighbours": {"Ca": "1 Fe at 3.00 Å and 12 Al at 3.06 to 3.35 Å", "Fe": "8 Al (2 at 2.35, 2 at 2.53 and 4 at 2.54 Å) and 1 Ca at 3.00 Å", "Al1": "2 Fe at 2.35 Å (180° apart), 8 Al (4 at 2.78 and 4 at 2.88 Å) and 2 Ca at 3.35 Å [cuboctahedron]", "Al2": "2 Fe at 2.53 Å, 8 Al (4 at 2.78, 2 at 2.81 and 2 at 3.03 Å) and 2 Ca at 3.06 Å [distorted cuboctahedron]", "Al3": "2 Fe at 2.54 Å (99° apart), 6 Al at 2.81 to 3.05 Å and 4 Ca (2 at 3.22 and 2 at 3.28 Å)"}, "shortest_distances_of_other_pairs_Å": {"Ca–Ca": 3.88, "Fe–Fe": 3.88}, "lowest_mixture_of_other_formulas": [{"formula": "CaAl2", "space_group": "Fd-3m", "share_of_atoms": 0.411, "formation_energy_eV_per_atom": -0.363, "structure_is_from": "the Materials Project"}, {"formula": "CaFe4Al8", "space_group": "I4/mmm", "share_of_atoms": 0.387, "formation_energy_eV_per_atom": -0.301, "structure_is_from": "the Materials Project"}, {"formula": "Fe4Al13", "space_group": "C2/m", "share_of_atoms": 0.202, "formation_energy_eV_per_atom": -0.221, "structure_is_from": "the Materials Project"}], "energy_above_that_mixture_meV_per_atom": 49}, "structure": {"cell": {"a": 7.865, "b": 3.877, "c": 6.998}, "sites": [["Ca", "2e", 0.25, 0, 0.3883], ["Fe", "2e", 0.25, 0, 0.8165], ["Al", "2a", 0, 0, 0], ["Al", "2f", 0.25, 0.5, 0.0491], ["Al", "4j", 0.0665, 0.5, 0.7048]], "relaxed_in": "r²SCAN", "before_relaxation": {"source": "a calculated one from the Alexandria database", "space_group": "Pmma", "cell": {"a": 7.723, "b": 3.985, "c": 6.956}, "sites": [["Ca", "2e", 0.25, 0, 0.3858], ["Fe", "2e", 0.25, 0, 0.8151], ["Al", "2a", 0, 0, 0], ["Al", "2f", 0.25, 0.5, 0.0418], ["Al", "4j", 0.072, 0.5, 0.7015]]}}, "notes_on_the_results": {"notes": ["The relaxed crystal is itself among the listed phases, one from Alexandria.", "Its electrons could fill whole bands, but these overlap the next by at least 1.33 eV."]}, "run_times": {"relaxation_and_ground_state": ["The learned potential PET-OMat, first guess at the structure, which DFT may not use (12 atoms): 12 s on 4 vCPUs (AMD EPYC).", "r²SCAN single point, 2 runs (12 atoms): 10 s (54 k-points, spin-polarised) and 12 s (224 k-points, light settings) on 4 vCPUs (AMD EPYC).", "r²SCAN single point, 24 runs (spin-polarised): from 7 s (12 atoms, 250 k-points, light settings) to 25 s (24 atoms, 220 k-points) on 16 vCPUs (AMD EPYC), summing to 4.9 min.", "r²SCAN relaxation, 3 runs (spin-polarised): from 21 s (12 atoms, 168 k-points, 8 steps) to 28 s (12 atoms, 440 k-points, 5 steps) on 16 vCPUs (AMD EPYC), summing to 71 s.", "r²SCAN single point with band energies (24 atoms, 220 k-points, bands at 124 k-points, spin-polarised): 50 s on 16 vCPUs (AMD EPYC).", "Together these used 1.9 vCPU-hours."]}}